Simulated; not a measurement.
{"formula": "Co2GaGe", "space_group": "P4/mmm", "property": "plasma frequency and Fermi velocity", "method": {"name": "r²SCAN", "program": "The DFT code and BoltzTraP2 26.3.1", "known_error": "In our tests on 28 metals, its plasma frequencies missed the measured ones by 13% in the median and were mostly too high, most of all in the magnets Fe and FeSn, at 1.7 and 2.6 times the measured."}, "notes": ["BoltzTraP2 interpolated the bands from 369 irreducible k-points. The sums over the Fermi surface are at 300 K, without spin–orbit coupling. The plasma frequency is Drude's, unscreened. All electrons are taken to have one mean free path λ, which isn't calculated. Correlations that make electrons heavier are left out.", "These are the figures of the magnetic order that is given, and can change much with that order.", "The remaining notes are on the crystal's structure and ground state.", "r²SCAN puts the magnetic metals Cr, Fe and Co too low in energy beside many of their compounds, so one that has been made can seem unstable, most of all where that element is among its competing phases.", "r²SCAN can give a metal moments that are too large, or that the real one lacks, and can choose the wrong order."], "values": {"plasma_frequency_eV": 5.44, "rms_fermi_velocity_1e5_m_per_s": 6.69, "resistivity_times_mean_free_path_1e-16_ohm_m2": 11.6, "lowest_plasma_frequency_eV": 5.22, "highest_plasma_frequency_eV": 5.54, "resistivity_times_mean_free_path_along_best_axis_1e-16_ohm_m2": 11.2, "resistivity_times_mean_free_path_along_worst_axis_1e-16_ohm_m2": 12.6, "spin_polarisation_of_current_percent": 53}, "structure": {"cell": {"a": 2.869, "c": 5.744}, "sites": [["Co", "2g", 0, 0, 0.259], ["Ga", "1c", 0.5, 0.5, 0], ["Ge", "1d", 0.5, 0.5, 0.5]], "relaxed_in": "r²SCAN", "starting_structure": "a calculated one from the Alexandria database"}, "ground_state": {"method": "r²SCAN", "program": "dft", "energy_above_hull_meV_per_atom": 90, "magnetic_order": "ferromagnetic"}, "notes_on_the_results": {"notes": ["The plasma frequency is 5.54 eV in the ab plane and 5.22 along c, with a root mean square of 5.44.", "The resistivity times λ is 11.2 × 10⁻¹⁶ Ω m² in the ab plane and 12.6 along c, with a harmonic mean of 11.6.", "The mean plasma frequency is 4.75 eV for the majority spin and 2.64 eV for the minority spin, which add in squares. In these sums the two spins have 0.19 and 0.11 states per eV and atom, with root-mean-square velocities of 7.39 and 5.32 × 10⁵ m/s. With one relaxation time, the current's spin polarisation is 53%, in favour of the majority spin."]}, "run_times": {"this_property": ["r²SCAN single point with band energies (4 atoms, 4,096 k-points, bands at 160 k-points, spin-polarised): 31 s on 4 vCPUs (AMD EPYC).", "r²SCAN single point with band energies, 2 runs (4 atoms, 4,096 k-points, spin-polarised): 10 s (bands at 369 k-points) and 12 s (bands at 320 k-points) on 16 vCPUs (AMD EPYC).", "BoltzTraP2, band interpolation and Boltzmann transport, 2 runs (4 atoms): 16 s (10 bands, 160 irreducible k-points) and 26 s (11 bands, 369 irreducible k-points) on 4 vCPUs (AMD EPYC).", "Together these used 11 vCPU-minutes."]}}